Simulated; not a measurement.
{"material": "amorphous SiO₂/largely crystalline HfO₂ with an oxide layer of 50% B and 50% Zr", "family": "dipole layers between amorphous silica and largely crystalline hafnia", "design": {"dopant": "B", "codopant": "Zr", "share": 50}, "added_cations_1e14_per_cm2": {"B": 3.63, "Zr": 3.63}, "method": "Learned potentials made this structure. NEP89 quenched the two films, and PET-MAD relaxed them, and then, with every mass set to 25 u, melted the middle of the stack at 5000 K, held it at 3200 K for 4.5 ps, cooled it to 1400 K in 9 ps and then to 100 K, and relaxed it. r²SCAN at 500 eV (PAW, Γ point, dipole correction) then relaxed it for up to 12 steps, towards 0.12 eV/Å. Atoms tagged 0 stayed where the potentials put them, and those tagged 2 moved as one body. The undoped stacks' and crystalline oxides' values were calculated beforehand in the DFT code, with the same PAW files. A threshold shift is the vacuum step of a blank, which is the same stack with a layer of HfO₂, less this stack's.", "check_against_measurements": "This method missed its check: for six elements, differences between mean shifts were 0.32 V off, where 0.25 was allowed and predicting no change gives 0.44. That supports a large change's direction, and not its size. The other quantities are unchecked. No measured shift was compared for B. No measured shift was compared for Zr.", "limits": "There is no silicon channel, gate metal or fixed charge, and the layer was put at the interface by hand. The potentials have no explicit long-range electrostatics. PET-MAD's energies favour large dipoles more than r²SCAN's do, so it probably exaggerates differences between layers. The slab's free faces can set its gap. The melt's height is fixed by an assumed volume for each oxide, which the added thickness mostly repeats.", "note": "This is one small glass. Its step scatters from glass to glass by 0.6 to 1.2 V, depending on the layer, so only the mean of many is a prediction. A state's shares are as the DFT code divides it among the atoms, and another division would give other shares.", "zero_of_the_shifts": "The blank only adds HfO₂ to HfO₂, which should shift nothing, yet its vacuum step lies 0.26 ± 0.05 V from that of the stack with no layer, for an unknown cause. So the zero of these shifts is unsure by about that much, and those from the blank were mostly more negative than the measured ones. This layer's mean shift is negative from the blank and positive from the stack with no layer, so the calculation doesn't show which way it moves a threshold.", "threshold_shift_of_all_cells_V": {"mean": -0.126, "standard_error": 0.064, "cells": 127, "mean_from_the_stack_with_no_layer": 0.138}, "r2SCAN": {"vacuum_step_hafnia_less_silica_eV": -1.631, "slab_gap_eV": 4.1, "highest_filled_state_shares": {"O": 0.95, "Si": 0.03, "Hf": 0.0, "Zr": 0.01, "B": 0.01}, "lowest_empty_state_shares": {"O": 0.39, "Si": 0.0, "Hf": 0.61, "Zr": 0.0, "B": 0.0}, "threshold_shift_V": 0.248, "largest_force_left_eV_per_angstrom": 0.089, "dopants": {"B": {"effective_coordination_number": 2.7, "oxygen_bond_angstrom": 1.345, "share_of_its_oxygens_on_Si": 0.18, "share_of_its_oxygens_on_Hf": 0.36}, "Zr": {"effective_coordination_number": 4.64, "oxygen_bond_angstrom": 2.044, "share_of_its_oxygens_on_Si": 0.22, "share_of_its_oxygens_on_Hf": 0.5}}, "Si_O_Si_bridges": 45, "oxygens_on_one_Si": 6, "O_O_bonds": 0}, "structure_from_the_learned_potentials": {"cell_angstrom": [10.5, 10.5, 29.0], "elements": "O O O O O O O O Si O Si O O O Si O Si O O Si O Si O O Si Si Si O O O Si O O O Si O Si O O O Si O O O O O O O O Si Si Si Si O Si O O O O Si O O Si O Si O Si O O O Si Si Hf O O Hf Hf O O O O Hf O O O O O Hf O Hf O O O O Hf O O Hf O Hf O Hf O O O O O O Hf O O O O Hf Hf Hf O Hf O O Hf O O O Hf O Hf O O O Hf Hf O O Hf O Hf O O O Hf O Hf O O Zr O O O B O O B O O B Zr O Zr O B Zr O O O O", "tags": "0010101011011011001010000001111001010101011010001010001011110011101010112121222212122121111211212112121222112222121121221121221221221121111212111111111111111111111111", "positions_angstrom": [[5.346, 7.885, 5.52], [6.791, 5.822, 5.92], [6.281, 9.191, 12.323], [0.037, 2.566, 6.736], [6.82, 6.919, 11.285], [3.437, 4.273, 8.154], [8.752, 5.431, 12.094], [1.665, 0.792, 5.767], [2.765, 9.634, 12.863], [7.005, 0.453, 10.582], [1.586, 2.216, 6.53], [7.289, 4.783, 9.941], [0.661, 9.286, 10.729], [2.336, 8.826, 7.266], [7.566, 10.113, 9.279], [1.616, 3.356, 9.843], [7.77, 0.373, 6.368], [4.191, 5.452, 5.896], [6.273, 4.513, 12.28], [1.474, 7.513, 7.742], [5.109, 2.183, 12.357], [8.383, 5.905, 6.19], [7.542, 0.557, 7.964], [5.347, 9.317, 7.716], [9.937, 8.491, 5.98], [5.214, 8.133, 8.831], [2.143, 9.734, 5.905], [0.315, 3.922, 11.98], [4.813, 7.04, 12.879], [4.633, 8.036, 10.33], [9.999, 10.364, 10.85], [5.153, 6.782, 7.915], [8.458, 3.424, 8.055], [2.389, 2.361, 12.108], [2.932, 2.97, 8.969], [3.583, 0.116, 11.803], [5.375, 6.476, 6.318], [7.259, 0.945, 13.269], [8.534, 5.994, 7.815], [2.461, 8.246, 12.006], [9.028, 3.075, 6.557], [4.547, 3.912, 14.157], [9.884, 4.997, 9.766], [8.937, 9.77, 6.069], [0.54, 6.615, 11.466], [9.098, 7.178, 5.443], [3.725, 9.862, 5.464], [1.899, 6.135, 6.963], [9.181, 10.095, 9.491], [8.52, 4.809, 8.925], [5.576, 7.838, 11.732], [2.922, 4.879, 6.724], [5.168, 9.394, 6.087], [10.449, 7.977, 7.434], [7.35, 10.373, 12.071], [0.84, 8.941, 5.201], [6.86, 8.642, 9.272], [0.12, 1.385, 11.02], [8.957, 10.003, 12.059], [1.07, 2.707, 11.222], [6.382, 10.398, 5.654], [2.355, 1.893, 7.916], [1.386, 7.86, 10.862], [3.949, 2.217, 9.999], [5.728, 3.382, 13.262], [8.192, 1.866, 5.86], [3.793, 1.702, 11.563], [2.261, 3.598, 5.932], [1.795, 7.382, 9.341], [8.988, 4.465, 5.705], [10.178, 5.271, 11.336], [7.264, 5.409, 11.435], [3.893, 2.44, 23.374], [9.702, 6.569, 18.973], [2.604, 4.193, 23.744], [5.552, 7.675, 18.014], [1.228, 4.192, 22.274], [0.106, 9.443, 21.978], [7.885, 5.936, 21.784], [7.88, 9.437, 21.783], [2.743, 5.682, 15.182], [3.89, 9.44, 23.375], [4.443, 8.23, 19.663], [5.359, 5.941, 21.977], [5.044, 7.69, 23.795], [7.957, 5.92, 14.818], [2.632, 9.441, 21.792], [5.22, 4.233, 18.52], [1.568, 5.513, 17.953], [0.267, 0.364, 18.273], [5.418, 7.314, 16.081], [7.85, 7.689, 23.736], [6.735, 0.691, 20.223], [1.366, 4.225, 20.109], [1.227, 7.693, 22.276], [7.002, 5.796, 17.947], [2.599, 0.691, 23.746], [2.922, 9.402, 19.76], [1.761, 7.676, 20.115], [3.896, 5.94, 23.372], [0.065, 0.447, 16.341], [6.479, 4.192, 22.269], [2.466, 8.0, 16.187], [10.29, 7.693, 23.799], [5.046, 4.191, 23.797], [2.602, 7.693, 23.748], [1.895, 9.573, 17.935], [8.484, 3.268, 17.663], [9.138, 9.44, 23.367], [2.635, 5.944, 21.791], [0.108, 2.443, 21.978], [5.354, 9.443, 21.979], [3.528, 3.182, 17.824], [9.14, 2.442, 23.368], [5.183, 0.635, 17.771], [3.716, 3.126, 15.769], [5.042, 0.692, 23.799], [2.596, 2.503, 19.582], [7.848, 0.693, 23.732], [10.288, 0.692, 23.796], [10.478, 4.188, 18.314], [6.148, 2.313, 18.392], [7.851, 4.194, 23.745], [7.068, 7.686, 19.929], [6.471, 0.692, 22.267], [7.882, 2.45, 21.784], [7.85, 9.626, 19.636], [0.111, 5.944, 21.983], [10.293, 4.19, 23.798], [1.437, 0.616, 20.108], [1.225, 0.692, 22.274], [9.14, 5.94, 23.37], [1.911, 2.54, 15.225], [3.873, 4.117, 20.063], [6.474, 7.692, 22.266], [3.851, 0.793, 19.268], [2.674, 5.86, 19.643], [6.603, 9.578, 18.017], [4.616, 1.39, 16.073], [2.634, 2.438, 21.792], [8.03, 5.824, 19.729], [5.356, 2.443, 21.979], [7.811, 2.467, 19.555], [6.627, 4.243, 20.107], [9.245, 1.99, 14.172], [1.062, 6.298, 16.086], [4.108, 9.291, 17.342], [9.021, 0.868, 19.171], [1.45, 10.419, 13.44], [7.939, 1.958, 13.887], [5.68, 4.118, 16.493], [9.173, 4.106, 19.881], [9.995, 7.745, 18.281], [4.296, 6.054, 18.388], [10.322, 6.673, 14.34], [2.79, 8.969, 17.043], [4.021, 7.239, 14.718], [7.085, 3.038, 14.244], [7.618, 4.474, 16.314], [10.474, 7.744, 17.055], [9.135, 6.295, 14.52], [0.582, 1.246, 14.648], [3.644, 9.137, 14.103], [9.976, 4.937, 16.486], [9.692, 8.984, 18.888], [0.9, 2.376, 18.286]]}, "structure_after_r2SCAN": {"cell_angstrom": [10.5, 10.5, 29.0], "elements": "O O O O O O O O Si O Si O O O Si O Si O O Si O Si O O Si Si Si O O O Si O O O Si O Si O O O Si O O O O O O O O Si Si Si Si O Si O O O O Si O O Si O Si O Si O O O Si Si Hf O O Hf Hf O O O O Hf O O O O O Hf O Hf O O O O Hf O O Hf O Hf O Hf O O O O O O Hf O O O O Hf Hf Hf O Hf O O Hf O O O Hf O Hf O O O Hf Hf O O Hf O Hf O O O Hf O Hf O O Zr O O O B O O B O O B Zr O Zr O B Zr O O O O", "tags": "0010101011011011001010000001111001010101011010001010001011110011101010112121222212122121111211212112121222112222121121221121221221221121111212111111111111111111111111", "positions_angstrom": [[5.346, 7.885, 5.52], [6.791, 5.822, 5.92], [6.216, 9.151, 12.313], [0.037, 2.566, 6.736], [6.702, 6.847, 11.344], [3.437, 4.273, 8.154], [8.644, 5.336, 12.082], [1.665, 0.792, 5.767], [2.578, 9.644, 12.833], [6.921, 0.442, 10.577], [1.586, 2.216, 6.53], [7.244, 4.798, 9.886], [0.554, 9.235, 10.762], [2.336, 8.826, 7.266], [7.517, 10.11, 9.28], [1.597, 3.352, 9.828], [7.77, 0.373, 6.368], [4.191, 5.452, 5.896], [6.159, 4.376, 12.176], [1.474, 7.513, 7.742], [4.972, 2.065, 12.369], [8.383, 5.905, 6.19], [7.542, 0.557, 7.964], [5.347, 9.317, 7.716], [9.937, 8.491, 5.98], [5.214, 8.133, 8.831], [2.143, 9.734, 5.905], [0.258, 3.87, 11.983], [4.658, 7.06, 12.886], [4.584, 8.025, 10.313], [9.928, 10.351, 10.875], [5.153, 6.782, 7.915], [8.458, 3.424, 8.055], [2.314, 2.319, 12.078], [2.932, 2.97, 8.969], [3.418, 0.043, 11.726], [5.375, 6.476, 6.318], [7.068, 0.905, 13.301], [8.534, 5.994, 7.815], [2.325, 8.19, 12.06], [9.028, 3.075, 6.557], [4.211, 3.978, 13.91], [9.859, 4.956, 9.788], [8.937, 9.77, 6.069], [0.455, 6.56, 11.49], [9.098, 7.178, 5.443], [3.725, 9.862, 5.464], [1.899, 6.135, 6.963], [9.119, 10.076, 9.52], [8.52, 4.809, 8.925], [5.477, 7.812, 11.742], [2.922, 4.879, 6.724], [5.168, 9.394, 6.087], [10.449, 7.977, 7.434], [7.243, 10.372, 12.076], [0.84, 8.941, 5.201], [6.836, 8.623, 9.29], [0.061, 1.37, 10.991], [8.868, 10.066, 12.093], [1.018, 2.686, 11.182], [6.382, 10.398, 5.654], [2.355, 1.893, 7.916], [1.284, 7.811, 10.874], [3.918, 2.178, 9.99], [5.468, 3.358, 13.196], [8.192, 1.866, 5.86], [3.684, 1.624, 11.524], [2.261, 3.598, 5.932], [1.734, 7.371, 9.355], [8.988, 4.465, 5.705], [10.099, 5.214, 11.364], [7.154, 5.334, 11.405], [3.326, 2.609, 23.193], [9.144, 6.723, 18.768], [2.037, 4.362, 23.563], [5.028, 7.817, 17.954], [0.66, 4.361, 22.094], [-0.462, 9.612, 21.797], [7.318, 6.105, 21.603], [7.312, 9.606, 21.602], [2.411, 5.608, 15.219], [3.322, 9.609, 23.194], [3.798, 8.217, 19.601], [4.791, 6.11, 21.796], [4.477, 7.86, 23.615], [7.549, 5.94, 14.592], [2.064, 9.61, 21.611], [4.676, 4.383, 18.337], [1.049, 5.676, 17.821], [-0.27, 0.508, 18.108], [5.012, 7.45, 16.004], [7.282, 7.858, 23.555], [6.195, 0.86, 20.054], [0.827, 4.408, 19.943], [0.66, 7.862, 22.095], [6.476, 5.915, 17.802], [2.031, 0.86, 23.565], [2.37, 9.542, 19.571], [1.147, 7.85, 19.944], [3.328, 6.109, 23.191], [-0.355, 0.59, 16.167], [5.911, 4.361, 22.088], [2.008, 8.054, 16.02], [9.723, 7.862, 23.619], [4.478, 4.36, 23.616], [2.034, 7.862, 23.567], [1.31, 9.639, 17.752], [7.965, 3.403, 17.51], [8.571, 9.609, 23.186], [2.068, 6.113, 21.61], [-0.46, 2.612, 21.797], [4.787, 9.612, 21.798], [2.987, 3.355, 17.633], [8.573, 2.611, 23.187], [4.598, 0.822, 17.55], [3.194, 3.452, 15.547], [4.474, 0.861, 23.618], [2.066, 2.681, 19.392], [7.281, 0.862, 23.551], [9.721, 0.861, 23.615], [9.955, 4.343, 18.186], [5.602, 2.456, 18.212], [7.284, 4.363, 23.564], [6.494, 7.847, 19.732], [5.904, 0.862, 22.086], [7.315, 2.619, 21.603], [7.299, 9.802, 19.441], [-0.457, 6.113, 21.802], [9.725, 4.359, 23.617], [0.873, 0.746, 19.922], [0.658, 0.861, 22.093], [8.572, 6.109, 23.189], [1.447, 2.701, 15.002], [3.332, 4.287, 19.887], [5.907, 7.861, 22.085], [3.28, 0.952, 19.08], [2.17, 6.073, 19.481], [6.018, 9.755, 17.88], [4.041, 1.61, 15.897], [2.066, 2.608, 21.612], [7.495, 5.972, 19.558], [4.788, 2.612, 21.798], [7.255, 2.614, 19.388], [6.074, 4.397, 19.934], [8.972, 2.166, 14.024], [0.608, 6.371, 15.939], [3.537, 9.378, 17.304], [8.469, 1.017, 18.975], [1.241, 10.423, 13.35], [7.662, 1.995, 13.863], [5.177, 4.284, 16.307], [8.619, 4.263, 19.725], [9.443, 7.875, 18.039], [3.761, 6.19, 18.171], [9.928, 6.68, 14.162], [2.246, 9.033, 16.906], [3.685, 7.266, 14.632], [6.739, 3.01, 14.278], [7.124, 4.588, 16.157], [9.96, 7.818, 16.824], [8.74, 6.277, 14.293], [0.251, 1.296, 14.466], [3.449, 9.2, 14.1], [9.509, 5.04, 16.326], [9.1, 9.127, 18.6], [0.367, 2.534, 18.131]]}, "run_times": ["melt and quench of 2 cells with the learned potential PET-MAD, 64 runs (166 atoms): 2,030 to 6,661 s each on 4 vCPUs (AMD EPYC, Intel Xeon).", "r²SCAN relaxation, 127 runs (166 atoms): 93 to 760 s each on 16 vCPUs (AMD EPYC, Intel Xeon).", "HSE06 single point, 4 runs (166 atoms): 392 to 608 s each on 16 vCPUs (AMD EPYC)."]}